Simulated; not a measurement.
{"formula": "WFeB2", "space_group": "Amm2", "property": "optical response and colour of a metal", "method": {"name": "r²SCAN", "program": "dft", "known_error": "In our tests on 21 metals, its reflectance near 633 nm missed the measured one by 4 percentage points in the median, but by 19 to 28 in copper, TiN and AuAl₂, and in an earlier test by 38 in VN."}, "notes": ["The spectrum is that of independent particles, without local fields or spin–orbit coupling. The free electrons' damping isn't calculated, but taken as 0.1 eV. The transitions between bands are smeared by 0.1 eV, and their lifetimes, which would smooth peaks and dips, are left out.", "A reflectance is a flat surface's at normal incidence, and the colour is that of its mirror reflection in daylight. They and ε are means over polarisations. The film is free-standing and has that mean ε, and the sunlight is AM1.5G. The sphere is far smaller than the wavelength, and a value for a range is a mean over photon energy.", "These are the figures of the magnetic order that is given, and can change much with that order. The plasma energy and colour can be far off if the moments are false.", "The lowest plasmon is taken as the first energy at which ε₁ rises through zero with an ε₂ under 2, or under 5 if that zero is sharp.", "The remaining notes are on the crystal's structure and ground state.", "r²SCAN puts the magnetic metals Cr, Fe and Co too low in energy beside many of their compounds, so one that has been made can seem unstable, most of all where that element is among its competing phases.", "r²SCAN can give a metal moments that are too large, or that the real one lacks, and can choose the wrong order."], "caution": "The crystal's structure or ground state is in some doubt; see the notes after the results.", "structure": {"cell": {"a": 3.023, "b": 3.099, "c": 8.01}, "sites": [["W", "2a", 0, 0, 0], ["Fe", "2b", 0.5, 0, 0.2874], ["B", "2a", 0, 0, 0.715], ["B", "2b", 0.5, 0, 0.5864]], "relaxed_in": "r²SCAN", "starting_structure": "a calculated one from the Alexandria database"}, "values": {"unscreened_plasma_energy_of_free_electrons_eV": 4.81, "least_unscreened_plasma_energy_over_polarisations_eV": 4.36, "polarisation_of_plasmon_and_onset": "along a", "lowest_plasmon_eV": null, "interband_onset_eV": null, "reflectance_percent": {"450 nm": 48, "550 nm": 54, "633 nm": 57, "650 nm": 57}, "permittivity_at_633_nm": {"ε1": 0.63, "ε2": 25}, "interband_ε2": {"0.5 eV": 25, "0.75 eV": 26, "1 eV": 38, "1.25 eV": 38, "1.5 eV": 31, "2 eV": 24, "3 eV": 13, "5 eV": 12}, "colour_CIELAB": {"L*": 79, "a*": 0, "b*": 6, "C*": 6}, "sunlight_absorbed_by_an_opaque_piece_percent": 42, "daylight_through_a_10_nm_film_percent": 21, "width_of_hyperbolic_range_eV": 0.0, "absorption_of_a_small_sphere_in_water_um2_per_um3": {"400 to 700 nm": 15, "700 to 1350 nm": 4.2}, "mean_interband_ε2_from_800_to_2500_nm": 33}, "ground_state": {"method": "r²SCAN", "program": "dft", "energy_above_hull_meV_per_atom": 59, "magnetic_order": "ferromagnetic", "kind_of_order_is_decided_in_this_method": false}, "notes_on_the_results": {"notes": ["The free electrons' plasma energy is 4.81 eV (5.2 along a, 4.8 along b and 4.4 along c). The plasmon is given for light polarised along a, where the crystal conducts best. That polarisation's ε₁ first rises through zero at 0.79 eV, but with an ε₂ of 33 that is too damped to count as a plasmon. That polarisation has no plasmon up to 24 eV.", "Up to 8 eV, the mean ε₂ of the transitions between bands has local peaks of 41 at 1.1 eV and 13 at 5.3 eV. For light polarised along a, the ε₂ of the transitions between bands is already over 1 at 0.3 eV, the lowest energy that is looked at, so no onset is given.", "At 633 nm, by axis, ε is −1.5 + 18i along a, 0.13 + 26i along b and 3.3 + 30i along c. Depending on the polarisation, it reflects 54% along a, 58% along b and 58% along c, a contrast of 4 points.", "The absorption of a small sphere of it in water has no strong, clear peak between 0.5 and 5 eV, but rises to 34 μm² per μm³ by 5 eV. The sphere's plasmon needs ε₁ near −3.5 and a small ε₂.", "From 5.44 eV to 8 eV, the highest that is looked at, ε₁ is negative for one polarisation and positive for another, and that is the widest of several such stretches. But to count as hyperbolic it has to be larger in size than ε₂ in both, and no such range is 0.05 eV wide. Within that stretch it comes nearest at 6.47 eV, where ε is 0.33 + 8.9i along a, 1.8 + 9.1i along b and −1.9 + 9.9i along c.", "The remaining notes are on the crystal's structure and ground state.", "The magnetic order is undecided, since the lowest states are too close to rank with confidence."]}, "run_times": {"this_property": ["r²SCAN single point with independent-particle optics (4 atoms, 5,400 k-points, 2,700-point k-mesh for the optics, 44 bands, k·p interpolation between the k-points, spin-polarised): 42 s on 16 vCPUs (AMD EPYC)."]}}